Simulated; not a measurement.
{"formula": "Cs4Na3CeF12", "space_group": "Im-3m", "property": "band gap", "method": {"name": "HSE06, without phonons or spin–orbit coupling", "program": "dft", "known_error": "In our tests HSE06 and r²SCAN disagreed on which magnets are half-metals, as on Co₂MnSi and Co₂FeSi, and we have no test of one spin's gap against measurement."}, "notes": ["HSE06 exaggerates a metal's splitting of the spins, and can make a half-metal of one that really has no such gap, or no moments.", "The calculation keeps the crystal's symmetry, so it could miss a gap that needs orbitals or charges to order, or atoms to pair.", "The remaining notes are on the crystal's structure and ground state.", "r²SCAN leaves the 4f electron of trivalent Ce at the Fermi level, which can make an insulator a metal. A partly filled 4f shell has several states in r²SCAN, and a calculation can end in one that is up to 0.1 eV per atom above the lowest.", "Without a U, r²SCAN can turn an insulating oxide or halide with moments into a metal.", "r²SCAN can give a metal moments that are too large, or that the real one lacks, and can choose the wrong order."], "caution": "The crystal's structure or ground state is in some doubt; see the notes after the results.", "structure": {"cell": {"a": 9.071}, "sites": [["Cs", "8c", 0.25, 0.25, 0.25], ["Na", "6b", 0, 0.5, 0.5], ["Ce", "2a", 0, 0, 0], ["F", "12d", 0.25, 0, 0.5], ["F", "12e", 0.2373, 0, 0]], "relaxed_in": "r²SCAN", "starting_structure": "a calculated one from the Alexandria database"}, "values": {"band_gap_eV": 0.0, "gap_of_one_spin_eV": 3.78, "sizes_of_the_largest_moments_within_atomic_spheres_μB": {"F": 0.17}}, "ground_state": {"method": "r²SCAN", "program": "dft", "energy_above_hull_meV_per_atom": 61, "band_gap_eV": 0.0, "magnetic_order": "ferromagnetic", "kind_of_order_is_decided_in_this_method": false}, "notes_on_the_results": {"notes": ["It is a half-metal in HSE06: the majority spin has a gap of 3.78 eV, with the Fermi level about 0.9 eV above the gap's lower edge.", "In r²SCAN it is a half-metal too.", "The remaining notes are on the crystal's structure and ground state.", "The magnetic order is undecided, since the lowest states are too close to rank with confidence.", "A distortion to a lower symmetry strains the crystal by up to 0.6% and shifts atoms by up to 0.06 Å, which is averaged out in the structure that is given.", "The ground state's Fermi level lies less than 0.1 eV below a gap of about 1.4 eV, with 1 hole between them for every 20 atoms."]}, "run_times": {"this_property": ["HSE06 single point with band energies (20 atoms, 54 k-points, bands at 8 k-points, spin-polarised): 18 min on 16 vCPUs (Intel Xeon).", "PBEsol+U single point (20 atoms, 2×2×2 k-mesh, spin-polarised): 20 s on 4 vCPUs (Intel Xeon).", "HSE06 single point (20 atoms, 54 k-points, spin-polarised): 5.2 min on 16 vCPUs (Intel Xeon).", "Together these used 6.1 vCPU-hours."]}}